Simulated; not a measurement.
{"formula": "La3PtO7", "space_group": "Cmcm", "property": "phonon spectrum", "method": {"name": "harmonic phonons by finite displacements in r²SCAN", "program": "The DFT code for the forces and phonopy 4.13 for the interpolation, with our own scripts for the force constants and sums", "known_error": "In our tests on crystals that r²SCAN makes magnetic metals, the highest optical frequency at Γ, without any longitudinal shift, was typically 4% from the measured one and at worst 19% (12 crystals), but it gave a stable ferromagnet (hcp Co) a large imaginary mode in two programs."}, "notes": ["The force constants are from frozen waves at 6 distinct wavevectors, on a superlattice that is at least 13 Å across. The softest waves were calculated again with more k-points.", "The electrons are smeared by 0.15 eV, which weakens any anomaly that comes from the Fermi surface.", "The sums over the modes are given whether or not the crystal survives to each temperature, and leave out anharmonicity, thermal expansion, the electrons' part and the spins' part.", "The k-points can move a metal's low modes far: in our tests a denser mesh raised one by half in one metal, and made a large imaginary one real in another.", "The spectrum is that of this magnetic state, and weak moments that the real metal lacks could hide an instability.", "An instability that the Fermi surface causes between the calculated wavevectors could be missed, as could a weak one to a uniform strain.", "The Debye temperature is that of a Debye spectrum with the same mean frequency, and can lie far from the usual one, which rests on the sound waves.", "The dispersion's lines are in the reciprocal axes of the conventional cell, and run from Γ up to the wave that doubles the primitive cell. A point with * is interpolated, which is least sure for the lowest branches, and can make a real mode imaginary.", "Wavevectors q are in the reciprocal axes of the conventional cell.", "The values leave out spin–orbit coupling.", "The remaining notes are on the crystal's structure and ground state.", "Without a U, r²SCAN can turn an insulating oxide or halide with moments into a metal.", "The magnetic orders were compared without spin–orbit coupling, which is strong on Pt, and can change which is lowest.", "r²SCAN can give a metal moments that are too large, or that the real one lacks, and can choose the wrong order."], "caution": "Some of these results are doubtful; see the notes after them.", "values": {"has_imaginary_modes": false, "highest_frequency_cm-1": 608, "optical_frequencies_at_gamma_cm-1": [43, 47, 84, 87, 96, 100, 100, 104, 111, 114, 121, 129, 133, 137, 137, 141, 145, 156, 158, 189, 189, 204, 215, 236, 255, 256, 259, 279, 281, 282, 286, 299, 316, 316, 323, 328, 332, 332, 343, 353, 354, 356, 366, 375, 379, 392, 399, 419, 428, 441, 469, 478, 500, 503, 507, 508, 534, 543, 544, 575, 580, 593, 598], "frequencies_at_zone_boundary_cm-1": {"q = (1/2, 1/2, 0)": [32, 39, 40, 63, 64, 64, 66, 92, 99, 103, 105, 108, 114, 114, 121, 129, 132, 137, 141, 155, 159, 161, 170, 191, 195, 216, 243, 250, 260, 272, 277, 290, 293, 296, 303, 306, 310, 311, 333, 335, 345, 349, 357, 361, 365, 367, 369, 380, 382, 414, 426, 430, 435, 451, 452, 482, 496, 511, 512, 518, 550, 550, 579, 582, 599, 608], "q = (1, 0, 0)": [36, 58, 66, 72, 77, 77, 79, 81, 87, 92, 103, 107, 108, 113, 127, 137, 138, 142, 144, 145, 155, 163, 176, 178, 194, 236, 244, 266, 270, 273, 273, 275, 285, 286, 288, 296, 324, 326, 330, 337, 340, 342, 354, 358, 359, 366, 367, 378, 396, 418, 419, 419, 425, 448, 454, 491, 495, 499, 514, 537, 540, 544, 579, 600, 603, 607], "q = (0, 0, 1/2)": [40, 40, 58, 58, 66, 66, 93, 93, 100, 100, 107, 107, 113, 113, 138, 138, 151, 151, 153, 153, 157, 157, 164, 164, 202, 202, 256, 256, 264, 264, 286, 286, 293, 293, 297, 297, 321, 321, 329, 329, 338, 338, 355, 355, 359, 359, 375, 375, 385, 385, 436, 436, 437, 437, 484, 484, 500, 500, 510, 510, 560, 560, 569, 569, 593, 593], "q = (1/2, 1/2, 1/2)": [41, 41, 56, 56, 87, 87, 90, 90, 96, 96, 100, 100, 117, 117, 129, 129, 141, 141, 151, 151, 157, 157, 182, 182, 186, 186, 256, 256, 270, 270, 287, 287, 289, 289, 292, 292, 323, 323, 342, 342, 348, 348, 362, 362, 364, 364, 370, 370, 410, 410, 413, 413, 441, 441, 463, 463, 480, 480, 520, 520, 562, 562, 579, 579, 594, 594], "q = (1, 0, 1/2)": [49, 49, 72, 72, 86, 86, 88, 88, 99, 99, 100, 100, 120, 120, 131, 131, 132, 132, 156, 156, 158, 158, 163, 163, 205, 205, 247, 247, 270, 270, 286, 286, 289, 289, 301, 301, 330, 330, 338, 338, 344, 344, 352, 352, 359, 359, 378, 378, 410, 410, 416, 416, 426, 426, 462, 462, 480, 480, 518, 518, 572, 572, 583, 583, 591, 591]}, "dispersion_cm-1": {"(ζ, 0, 0)": {"ζ = 0": [0, 0, 0, 43, 47, 84, 87, 96, 100, 100, 104, 111, 114, 121, 129, 133, 137, 137, 141, 145, 156, 158, 189, 189, 204, 215, 236, 255, 256, 259, 279, 281, 282, 287, 299, 316, 316, 323, 328, 332, 332, 343, 353, 354, 356, 366, 375, 379, 392, 399, 419, 428, 441, 469, 478, 499, 503, 507, 508, 534, 543, 544, 575, 580, 593, 598], "ζ = 1/2*": [39, 40, 44, 45, 79, 84, 86, 86, 95, 102, 104, 105, 108, 109, 115, 131, 136, 138, 149, 153, 157, 165, 167, 194, 202, 225, 237, 264, 264, 267, 275, 282, 284, 294, 296, 299, 317, 327, 329, 331, 339, 342, 345, 350, 365, 366, 374, 378, 390, 408, 412, 425, 447, 457, 459, 494, 502, 512, 514, 524, 539, 541, 579, 593, 600, 600], "ζ = 1": [36, 58, 66, 72, 77, 77, 79, 81, 87, 92, 103, 107, 108, 113, 127, 137, 138, 142, 144, 145, 155, 163, 176, 178, 194, 236, 244, 266, 270, 273, 273, 275, 285, 286, 288, 296, 324, 326, 330, 337, 340, 342, 354, 358, 359, 366, 367, 378, 396, 418, 419, 419, 425, 448, 454, 491, 495, 499, 514, 537, 540, 544, 579, 600, 603, 607]}, "(0, ζ, 0)": {"ζ = 0": [0, 0, 0, 43, 47, 84, 87, 96, 100, 100, 104, 111, 114, 121, 129, 133, 137, 137, 141, 145, 156, 158, 189, 189, 204, 215, 236, 255, 256, 259, 279, 281, 282, 287, 299, 316, 316, 323, 328, 332, 332, 343, 353, 354, 356, 366, 375, 379, 392, 399, 419, 428, 441, 469, 478, 499, 503, 507, 508, 534, 543, 544, 575, 580, 593, 598], "ζ = 1/2*": [29, 34, 45, 50, 53, 73, 86, 88, 94, 98, 106, 109, 110, 120, 122, 133, 138, 139, 143, 152, 154, 160, 167, 192, 194, 217, 244, 252, 258, 266, 281, 286, 288, 292, 305, 306, 317, 327, 331, 337, 338, 349, 353, 359, 365, 366, 369, 380, 386, 419, 421, 430, 440, 445, 465, 470, 478, 517, 521, 528, 543, 545, 579, 596, 599, 599], "ζ = 1": [36, 58, 66, 72, 77, 77, 79, 81, 87, 92, 103, 107, 108, 113, 127, 137, 138, 142, 144, 145, 155, 163, 176, 178, 194, 236, 244, 266, 270, 273, 273, 275, 285, 286, 288, 296, 324, 326, 330, 337, 340, 342, 354, 358, 359, 366, 367, 378, 396, 418, 419, 419, 425, 448, 454, 491, 495, 499, 514, 537, 540, 544, 579, 600, 603, 607]}, "(0, 0, ζ)": {"ζ = 0": [0, 0, 0, 43, 47, 84, 87, 96, 100, 100, 104, 111, 114, 121, 129, 133, 137, 137, 141, 145, 156, 158, 189, 189, 204, 215, 236, 255, 256, 259, 279, 281, 282, 287, 299, 316, 316, 323, 328, 332, 332, 343, 353, 354, 356, 366, 375, 379, 392, 399, 419, 428, 441, 469, 478, 499, 503, 507, 508, 534, 543, 544, 575, 580, 593, 598], "ζ = 1/4*": [24, 33, 43, 48, 56, 79, 87, 93, 95, 104, 109, 113, 113, 124, 125, 134, 139, 141, 145, 149, 154, 158, 180, 192, 193, 211, 245, 255, 257, 273, 277, 283, 284, 292, 300, 304, 306, 329, 331, 333, 333, 347, 356, 356, 361, 362, 369, 373, 379, 397, 420, 429, 452, 456, 481, 491, 500, 505, 505, 524, 548, 557, 571, 575, 594, 596], "ζ = 1/2": [40, 40, 58, 58, 66, 66, 93, 93, 100, 100, 107, 107, 113, 113, 138, 138, 151, 151, 153, 153, 157, 157, 164, 164, 202, 202, 256, 256, 264, 264, 286, 286, 293, 293, 297, 297, 321, 321, 329, 329, 338, 338, 355, 355, 359, 359, 375, 375, 385, 385, 436, 436, 437, 437, 484, 484, 500, 500, 510, 510, 560, 560, 569, 569, 593, 593]}}, "density_of_states": {"bin_width_cm-1": 40, "percent_of_modes": [1, 7, 12, 11, 6, 2, 7, 9, 11, 8, 5, 5, 5, 3, 6, 1]}, "mean_frequency_cm-1": 288, "mean_frequency_by_element_cm-1": {"La": 127, "Pt": 188, "O": 371}, "debye_temperature_of_the_mean_frequency_K": 552, "widest_gap_cm-1": 0, "zero_point_energy_meV_per_atom": 53.5, "vibrational_free_energy_meV_per_atom": {"50 K": 53, "100 K": 51, "200 K": 38, "298 K": 17, "600 K": -87, "1000 K": -280}, "vibrational_entropy_J_per_K_mol_atoms": {"50 K": 2.5, "100 K": 7.4, "200 K": 16.8, "298 K": 24.4, "600 K": 40.1, "1000 K": 52.5}, "isochoric_heat_capacity_J_per_K_mol_atoms": {"50 K": 4.5, "100 K": 9.9, "200 K": 17.3, "298 K": 20.7, "600 K": 23.7, "1000 K": 24.5}, "isochoric_specific_heat_at_298_K_J_per_g_K": 0.314, "mean_on_site_force_constant_N_per_m": {"La": 171, "Pt": 619, "O": 146}, "rms_displacement_along_one_axis_at_298_K_Å": {"La": 0.088, "Pt": 0.058, "O": 0.1}, "rms_displacement_along_one_axis_at_0_K_Å": {"La": 0.036, "Pt": 0.026, "O": 0.06}, "rms_displacement_by_axis_at_298_K_Å": {"La": {"a": 0.072, "b": 0.112, "c": 0.074}, "Pt": {"a": 0.056, "b": 0.063, "c": 0.054}, "O": {"a": 0.1, "b": 0.114, "c": 0.084}}}, "structure": {"cell": {"a": 11.251, "b": 7.487, "c": 7.594}, "sites": [["La", "4a", 0, 0, 0], ["La", "8g", 0.2216, 0.3144, 0.25], ["Pt", "4b", 0, 0.5, 0], ["O", "4c", 0, 0.4078, 0.25], ["O", "8g", 0.1305, 0.0314, 0.25], ["O", "16h", 0.1253, 0.3164, 0.5422]], "relaxed_in": "r²SCAN", "starting_structure": "a calculated one from the Alexandria database"}, "ground_state": {"method": "r²SCAN", "program": "dft", "energy_above_hull_meV_per_atom": 27, "magnetic_order": "ferromagnetic"}, "notes_on_the_results": {"notes": ["The zone's boundary is listed only where a wave doubles the cell. The softest mode there has 81% of its kinetic energy on La and 19% on O. La moves furthest.", "The spectrum has no gap wider than 6 cm⁻¹.", "It's calculated as a metal, without LO–TO splitting, so if the real crystal has a gap, the top of each band of modes may be too low.", "The forces are those of its calculated ferromagnetic order at 0 K.", "The remaining notes are on the crystal's structure and ground state.", "The ground state's Fermi level lies about 0.4 eV below a gap of about 1.2 eV, with 2 holes between them for every 22 atoms.", "Spin–orbit coupling takes the ground state's density of states at the Fermi level from 0.40 to 0.52 per eV per atom.", "Spin–orbit coupling takes the ground state's largest spin moment from 0.30 to 0.16 μB."]}, "run_times": {"this_property": ["r²SCAN single point, 111 runs (spin-polarised): from 26 s (22 atoms, 128 k-points) to 6.0 min (44 atoms, 192 k-points) on 16 vCPUs, summing to 4.0 h.", "phonopy, phonon spectrum and thermal properties from given force constants (22 atoms): 2 s on 4 vCPUs (Intel Xeon).", "phonopy, phonon density of states from given force constants (22 atoms): 1 s on 4 vCPUs (Intel Xeon).", "phonopy, phonon dispersion from given force constants (22 atoms): 1 s on 4 vCPUs (Intel Xeon).", "Together these used 64 vCPU-hours."]}}